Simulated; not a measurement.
{"formula": "Y3CuIn3Ge2", "space_group": "P-62m", "property": "Bader charges", "method": {"name": "r²SCAN, with Bader's analysis of the density", "program": "our DFT code", "known_error": "In our tests on over 100 crystals, our DFT code's and VASP's mean charges of an element differed by 0.01 e in the median, and by about 0.3 e at most, in perchlorates, where our DFT code's match a calculation with all the electrons."}, "notes": ["A Bader charge is not an oxidation state: in a salt it's usually smaller, and in an alloy it also counts how the atoms share the space.", "Our own script averages the atoms' charges, and gives any maximum of the density on a bond between two like atoms of a non-metal or metalloid to those atoms.", "Electrons between the atoms, as in an electride, count as an atom's unless the density has a maximum there."], "structure": {"cell": {"a": 7.367, "c": 4.212}, "sites": [["Y", "3f", 0.4016, 0, 0], ["Cu", "1a", 0, 0, 0], ["In", "3g", 0.7584, 0, 0.5], ["Ge", "2d", "1/3", "2/3", 0.5]], "relaxed_in": "r²SCAN", "starting_structure": "a calculated one from the Alexandria database"}, "values": {"mean_charges_e": {"Y": 1.59, "Cu": -0.71, "In": -0.32, "Ge": -1.55}, "mean_basin_volumes_Å3": {"Y": 16.9, "Cu": 17.7, "In": 24.4, "Ge": 28.3}}, "ground_state": {"method": "r²SCAN", "program": "our DFT code", "energy_above_hull_meV_per_atom": 47, "magnetic_order": "none"}, "run_times": {"this_property": ["Our DFT code, r²SCAN single point with Bader charges (9 atoms, 588 k-points): 34 s on 4 vCPUs (AMD EPYC)."]}}